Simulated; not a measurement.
{"formula": "La2TiVS6", "space_group": "P2_1/c", "property": "altermagnetism and spin splitting", "method": {"name": "r²SCAN", "program": "dft", "known_error": "Its classing of a given order agreed with a second analysis for all 137 antiferromagnets in our tests, and r²SCAN overstated the largest splitting by 40% in the one metal that we set against photoemission (Yang et al., arXiv:2405.12575)."}, "notes": ["A mean splitting is over a k-mesh with points where symmetry allows no splitting, which in our tests made it typically 5% too low, and can hide most of a small one.", "The remaining notes are on the crystal's structure and ground state.", "r²SCAN can choose the wrong magnetic order, or give one to a crystal that really has none."], "caution": "The crystal's structure or ground state is in some doubt; see the notes after the results.", "structure": {"cell": {"a": 6.416, "b": 7.034, "c": 11.297, "beta": 124.05}, "sites": [["La", "4e", 0.2847, 0.0948, 0.7507], ["Ti", "2a", 0, 0, 0], ["V", "2d", 0.5, 0, 0.5], ["S", "4e", 0.1471, 0.0169, 0.2482], ["S", "4e", 0.2302, 0.6957, 0.0494], ["S", "4e", 0.3631, 0.1885, 0.0488]], "relaxed_in": "r²SCAN", "starting_structure": "a calculated one from the Alexandria database"}, "values": {"is_altermagnet": true, "largest_spin_moment_within_a_sphere_μB": 2.14, "wave_type": "d", "mean_splitting_in_the_top_1_eV_of_filled_states_eV": 0.021, "mean_splitting_in_the_bottom_1_eV_of_empty_states_eV": 0.023, "largest_splitting_in_those_filled_states_eV": 0.099, "is_clearly_below_other_sorts_of_order": true, "best_other_order_less_best_altermagnet_meV_per_magnetic_atom": 5.1}, "ground_state": {"method": "r²SCAN", "program": "dft", "energy_above_hull_meV_per_atom": 0, "magnetic_order": "antiferromagnetic"}, "notes_on_the_results": {"notes": ["In the calculated order, spins are parallel out to 6.42 Å, and opposed in all of the V–V pairs at 6.65 Å and in all at 6.70 Å. The real crystal's pattern can be another.", "It is an altermagnet, of d-wave type. No translation or inversion takes one spin's atoms to the other's, but a twofold screw rotation does. So the two spins' bands are split, with a sign that changes across two surfaces through Γ. Of the orders that were searched, the best that isn't an altermagnet lies 5.1 meV per V higher. That compares the best order of each sort on the structure and k-points of the search's rougher runs, and so leaves out what each gains by relaxing. An order that alternates from cell to cell is no altermagnet. For each of the 7 distinct ways to double the cell, the one that is most like this order was also run, with no atom moved from this order's own relaxed structure. The lowest of those, which alternates across the (100) planes, lies 6 meV per V higher. The energy that is given for the best other order counts the lowest of the doubled cells too.", "The splittings leave out spin–orbit coupling, and are between each band and the same band of the other spin at its k-point. The largest splitting found in the top 1 eV of the filled states is 0.099 eV, between −0.37 and −0.27 eV from the valence top, at a point near k = (0.29, 0.14, 0.05). Bands are paired in order of energy, which understates a splitting where they cross. Here k is in the reciprocal axes of the conventional cell.", "The remaining notes are on the crystal's structure and ground state.", "Without a U, the gap in r²SCAN of a compound with moments on an open d shell can be several times too narrow."]}, "run_times": {"this_property": ["r²SCAN single point, 8 runs (spin-polarised): from 20 s (20 atoms, 64 k-points) to 89 s (40 atoms, 32 k-points) on 16 vCPUs (AMD EPYC), summing to 7.9 min."]}}